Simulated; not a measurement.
{"formula": "V2O3F", "space_group": "Amm2", "property": "effective masses", "method": {"name": "r²SCAN+U without spin–orbit coupling or phonons, as the bare bands' conductivity masses, averaged over each edge's carriers at 300 K", "program": "The DFT code and BoltzTraP2 26.3.1", "known_error": "We have no test on magnets, whose masses depend strongly on the functional and the U."}, "notes": ["A carrier's mass is the harmonic mean over directions.", "The distance to the next band is the least at one k-point, among the states within 0.1 eV of the edge.", "A density-of-states mass is that of one band with both spins which would hold as many carriers.", "The moments are held in their order, which a real crystal may have lost at 300 K. Another order, even of nearly the same energy, can halve or double a heavy mass.", "These masses can depend strongly on the U, and with the same U two codes differed by a quarter in one of our tests. Real carriers in such a crystal may hop as small polarons, which are left out.", "Coordinates of k are in the reciprocal axes of the conventional cell.", "The remaining notes are on the crystal's structure and ground state.", "In our tests on oxides, the gap in r²SCAN with a U missed measured ones by 0.5 eV on average, and was about as often too wide as too narrow.", "r²SCAN+U can choose the wrong magnetic order, or give one to a crystal that really has none."], "caution": "Some of these results are doubtful; see the notes after them.", "values": {"electron_mass_mₑ": 1.7, "electron_masses_by_direction_mₑ": {"along b": 0.78, "along a": 2.6, "along c": 11}, "electron_density_of_states_mass_mₑ": 3.3, "effective_density_of_conduction_states_at_300_K_per_cm3": 1.5e+20, "conduction_bottom_at": "zone-boundary point k = (0.5, 0.5, 0.5)", "distance_to_the_next_conduction_band_of_its_spin_eV": 0.61, "distance_to_the_conduction_bottom_of_the_other_spin_eV": 1.34, "hole_mass_mₑ": 2.2, "hole_masses_by_direction_mₑ": {"along b": 1.7, "along c": 1.7, "along a": 5.5}, "hole_density_of_states_mass_mₑ": 1.5, "effective_density_of_valence_states_at_300_K_per_cm3": 4.7e+19, "valence_top_at": "zone-boundary point k = (0.5, 0, 1)", "distance_to_the_next_valence_band_of_its_spin_eV": 0.24, "distance_to_the_valence_top_of_the_other_spin_eV": 1.78}, "structure": {"cell": {"a": 2.985, "b": 6.293, "c": 6.684}, "sites": [["V", "2a", 0, 0, 0], ["V", "2b", 0.5, 0, 0.4554], ["O", "2a", 0, 0, 0.2629], ["O", "4e", 0.5, 0.1942, 0.9601], ["F", "2a", 0, 0, 0.6618]], "relaxed_in": "r²SCAN+U (U = 1 eV on V)", "starting_structure": "a calculated one from the Alexandria database"}, "ground_state": {"method": "r²SCAN+U", "program": "dft", "energy_above_hull_meV_per_atom": 5, "magnetic_order": "ferromagnetic"}, "notes_on_the_results": {"notes": ["The gap of these bands, 0.49 eV, is well under HSE06's, 1.93, but HSE06 can overstate the gaps of such compounds, so either may be the nearer.", "The real crystal may be a metal, without these band edges.", "The remaining notes are on the crystal's structure and ground state.", "The crystal lies 5 meV per atom above another structure of this formula, one from the Materials Project in space group Imma."]}, "run_times": {"this_property": ["r²SCAN+U single point with band energies (6 atoms, 768 k-points, bands at 144 k-points, spin-polarised): 80 s on 4 vCPUs (AMD EPYC).", "r²SCAN+U single point with band energies, 4 runs (6 atoms, 768 k-points, spin-polarised): from 13 s (bands at 261 k-points) to 27 s (bands at 320 k-points) on 16 vCPUs, summing to 76 s.", "BoltzTraP2, band interpolation and Boltzmann transport (6 atoms, 4 bands, 651 irreducible k-points): 14 s on 4 vCPUs (AMD EPYC).", "Together these used 27 vCPU-minutes."]}}